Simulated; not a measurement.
{"material": "ScNi₂ on SiGe(001)", "family": "metallic compounds on silicon and germanium", "design": {"semiconductor": "SiGe", "face": "(001)", "contact": "ScNi2"}, "name": "ScNi₂ on SiGe(001)", "semiconductor": "SiGe", "semiconductor_face": "(001)", "contact": "ScNi2", "contact_structure": "relaxed from COD 1522484", "contact_space_group": "Fd-3m", "spin": "none, so any magnetic order is left out", "terminating_element": null, "segregated_element": null, "method": "Periodic cells of alternating semiconductor and contact, each with two interfaces and its own orientation of the contact, which takes the strain. The learned potential PET-MAD chose each cell's endings and arrangement. Our DFT code then relaxed all but the semiconductor's middle in r²SCAN (PAW, 480 eV). A barrier joins r²SCAN's Fermi level to the bulk's HSE06 band edges through the electrostatic potential in that middle, with spin–orbit coupling in the valence edge. It and the interface energy are means of the cell's two interfaces. The interface energy is against the bulk semiconductor and the strained contact, whose strain energy is the learned potential's, at the chemical potentials given, which are in the middle of any range that is left free, and against the pure element for any added atoms. That with no reservoir has each cell at the potentials that favour it least, of those that the two crystals allow. A relaxation has settled once its forces are under 0.12 eV/Å and the next step promises under 0.03 eV, or once they are under 0.35 eV/Å and two steps have gained under 0.03 eV.", "check_against_measurements": {"summary": "This method failed its comparison with measurements on such contacts. Against published barriers of 12 compound contacts on Si and Ge, half of them sputtered nitrides and most with one reading, it was 0.30 eV off (root mean square). The difference between two contacts was 0.36 eV off, which is worse than the 0.26 eV of predicting none, and had the right sign in only 7 of 18 pairs that differ by 0.2 eV or more. Three of the nitrides, including the worst miss, had an amorphous layer at the interface, which the calculation lacks, but it fails without them too. SiGe and interface energies are unchecked. So these values are this method's, and aren't known to be a real contact's.", "properties": {}}, "notes": ["every interface is clean and at 0 K; the search lets the outer 3 to 4 Å of each crystal mix, which for a reactive metal can take up most or all of the contact, as that may be only 11 Å thick", "the search is short and can miss the lowest arrangement, and the barriers have no image lowering or band bending", "the k-mesh is shifted to leave out the zone's centre, so states at a band's very edge aren't sampled; a negative barrier means that the Fermi level lies in the band, and its size is rough", "VASP supplied the band edges' small steps from the k-mesh to the true extrema, and the spin–orbit shift", "SiGe is an ordered crystal, which stands for the alloy with equal parts"], "caution": "Some of these results are doubtful; see the notes after them.", "electron_barrier_eV": 0.3, "hole_barrier_eV": 0.73, "hse06_band_gap_eV": 1.03, "interface_energy_J_per_m2": -0.34, "interface_energy_with_no_reservoir_J_per_m2": -0.09, "values_are": "means over the cells", "cells_without_a_result": 0, "barrier_standard_error_eV": 0.1, "barrier_standard_error_is": "from the 0.14 eV by which such a contact's cells usually scatter", "chemical_potentials_against_the_elements_eV": {"Si": 0.01, "Ge": 0.01, "Sc": -0.76, "Ni": -0.37}, "cells": [{"contact_face": "(110)", "contact_strains_percent": [-0.8, -6.5], "area_angstrom2": 92.2, "formula": "Ge48Ni64Sc38Si54", "electron_barrier_eV": 0.24, "hole_barrier_eV": 0.79, "interface_energy_J_per_m2": -0.36, "depth_of_the_deepest_atom_whose_bonding_differs_from_the_bulks_angstrom": 4.3, "k_mesh": [4, 2, 1], "largest_force_eV_per_angstrom": 0.114, "relaxation_settled": true, "thickest_mixed_layer_angstrom": 2.8, "contact_atoms": 102, "contact_atoms_over_3.6_angstrom_from_the_semiconductors": 53, "structure_from_the_learned_potential": {"lattice_angstrom": [[7.841, 0.0, 0.0], [0.0, 11.762, 0.0], [0.335, 0.444, 37.629]], "species": ["Sc", "Sc", "Ni", "Ni", "Sc", "Ni", "Sc", "Ni", "Ni", "Sc", "Ni", "Sc", "Ni", "Ni", "Ni", "Ni", "Ni", "Ni", "Si", "Si", "Si", "Si", "Sc", "Sc", "Sc", "Ni", "Ni", "Ni", "Ni", "Si", "Si", "Sc", "Sc", "Sc", "Sc", "Ge", "Ge", "Ge", "Ge", "Ge", "Ge", "Si", "Si", "Si", "Si", "Si", "Si", "Ge", "Ge", "Ge", "Ge", "Ge", "Ge", "Si", "Si", "Si", "Si", "Si", "Si", "Ge", "Ge", "Ge", "Ge", "Ge", "Ge", "Si", "Si", "Si", "Si", "Si", "Si", "Ge", "Ge", "Ge", "Ge", "Ge", "Ge", "Si", "Si", "Si", "Si", "Si", "Si", "Ge", "Ge", "Ge", "Ge", "Ge", "Ge", "Si", "Si", "Si", "Si", "Si", "Si", "Ge", "Ge", "Ge", "Ge", "Ge", "Ge", "Si", "Si", "Si", "Si", "Si", "Si", "Ge", "Ge", "Ge", "Ge", "Ge", "Ge", "Si", "Si", "Si", "Si", "Si", "Si", "Ge", "Ge", "Ge", "Ge", "Ge", "Ge", "Sc", "Sc", "Sc", "Sc", "Si", "Si", "Si", "Si", "Ni", "Si", "Ni", "Sc", "Ni", "Ni", "Sc", "Sc", "Si", "Ni", "Ni", "Ni", "Ni", "Ni", "Ni", "Ni", "Ni", "Sc", "Sc", "Sc", "Ni", "Ni", "Ni", "Sc", "Ni", "Sc", "Ni", "Ni", "Sc", "Ni", "Ni", "Ni", "Ni", "Ni", "Ni", "Sc", "Sc", "Sc", "Sc", "Sc", "Sc", "Ni", "Ni", "Ni", "Ni", "Ni", "Ni", "Ni", "Ni", "Ni", "Ni", "Ni", "Ni", "Sc", "Sc", "Sc", "Sc", "Sc", "Sc", "Ni", "Ni", "Ni", "Ni", "Ni", "Ni", "Ni", "Ni", "Ni", "Ni", "Ni", "Ni"], "cartesian_positions_angstrom": [[2.729, 1.381, -15.774], [0.078, 2.337, -15.777], [0.105, 9.633, -15.611], [6.53, 11.576, -15.687], [2.963, 10.088, -15.679], [5.363, 1.864, -15.669], [0.186, 5.292, -15.608], [4.079, 3.802, -15.638], [1.487, 7.759, -15.529], [5.325, 6.48, -15.545], [2.817, 5.794, -15.53], [5.788, 9.476, -14.048], [0.568, 11.645, -14.434], [3.504, 7.955, -14.305], [7.405, 7.572, -14.239], [4.618, 0.028, -14.334], [6.022, 3.746, -14.222], [2.137, 3.774, -14.268], [6.607, 1.298, -13.668], [4.12, 4.862, -13.555], [2.51, 11.768, -13.436], [0.183, 3.62, -13.333], [1.206, 9.394, -13.166], [3.996, 2.189, -13.109], [1.802, 6.373, -13.132], [1.117, 1.7, -12.849], [7.212, 5.54, -12.786], [5.194, 6.806, -12.834], [3.835, 10.289, -12.544], [7.141, 7.722, -11.982], [3.616, 8.149, -12.027], [5.836, 11.804, -11.361], [5.852, 3.925, -11.299], [1.992, 3.861, -11.184], [1.977, 0.033, -10.826], [0.042, 1.973, -10.607], [3.941, 5.994, -10.741], [7.748, 9.784, -10.636], [7.777, 5.864, -10.46], [3.972, 1.992, -10.37], [3.94, 9.848, -10.29], [1.997, 5.932, -9.166], [5.795, 5.895, -9.093], [5.945, 1.962, -9.011], [5.95, 9.768, -9.031], [1.865, 9.735, -9.036], [1.949, 2.014, -8.945], [5.878, 3.954, -7.639], [1.965, 4.019, -7.633], [1.941, 7.805, -7.639], [5.923, 11.738, -7.627], [1.953, 11.728, -7.616], [5.879, 7.814, -7.64], [3.939, 0.0, -6.256], [3.925, 3.924, -6.244], [3.915, 7.842, -6.254], [0.011, 0.005, -6.224], [-0.005, 3.938, -6.249], [-0.011, 7.824, -6.244], [3.921, 1.96, -4.852], [3.921, 5.881, -4.852], [3.921, 9.802, -4.852], [0.0, 1.96, -4.852], [0.0, 5.881, -4.852], [0.0, 9.802, -4.852], [5.881, 9.802, -3.465], [5.881, 1.96, -3.465], [5.881, 5.881, -3.465], [1.96, 9.802, -3.465], [1.96, 1.96, -3.465], [1.96, 5.881, -3.465], [5.881, 0.0, -2.079], [5.881, 3.921, -2.079], [5.881, 7.841, -2.079], [1.96, 0.0, -2.079], [1.96, 3.921, -2.079], [1.96, 7.841, -2.079], [0.0, 7.841, -0.693], [0.0, 0.0, -0.693], [0.0, 3.921, -0.693], [3.921, 7.841, -0.693], [3.921, 0.0, -0.693], [3.921, 3.921, -0.693], [0.0, 9.802, 0.693], [0.0, 1.96, 0.693], [0.0, 5.881, 0.693], [3.921, 9.802, 0.693], [3.921, 1.96, 0.693], [3.921, 5.881, 0.693], [1.96, 5.881, 2.079], [1.96, 9.802, 2.079], [1.96, 1.96, 2.079], [5.881, 5.881, 2.079], [5.881, 9.802, 2.079], [5.881, 1.96, 2.079], [1.96, 7.841, 3.465], [1.96, 0.0, 3.465], [1.96, 3.921, 3.465], [5.881, 7.841, 3.465], [5.881, 0.0, 3.465], [5.881, 3.921, 3.465], [3.921, 3.921, 4.852], [3.921, 7.841, 4.852], [3.921, 0.0, 4.852], [7.841, 3.921, 4.852], [7.841, 7.841, 4.852], [7.841, 0.0, 4.852], [3.901, 5.889, 6.183], [3.948, 9.799, 6.277], [3.982, 1.954, 6.222], [7.739, 5.889, 6.177], [7.835, 9.816, 6.294], [7.854, 1.926, 6.291], [1.885, 6.056, 7.467], [2.057, 1.908, 7.632], [5.804, 5.829, 7.625], [1.994, 9.941, 7.672], [5.856, 1.801, 7.735], [5.872, 9.767, 7.775], [1.746, 3.984, 8.715], [1.782, 8.016, 9.064], [5.459, 3.762, 9.149], [2.582, 0.066, 9.142], [5.573, 7.763, 9.187], [5.668, 11.697, 9.315], [7.763, 5.928, 9.439], [3.712, 5.778, 9.479], [-0.009, 2.108, 9.799], [7.37, 9.445, 10.342], [3.405, 8.129, 10.945], [2.036, 4.162, 11.121], [1.111, 11.499, 11.089], [6.627, 4.328, 11.201], [6.732, 0.239, 11.44], [1.023, 7.387, 11.596], [4.362, 4.055, 11.63], [4.163, 10.625, 11.665], [1.701, 9.502, 11.952], [2.932, 6.126, 11.942], [5.821, 6.927, 11.956], [2.867, 1.754, 12.085], [5.75, 2.229, 12.088], [0.348, 2.826, 12.244], [0.434, 5.386, 12.313], [3.634, 8.23, 13.212], [1.035, 0.277, 13.218], [7.715, 8.171, 13.285], [2.454, 4.165, 13.347], [5.034, 0.495, 13.324], [6.255, 4.165, 13.388], [6.821, 10.433, 13.79], [1.679, 6.661, 14.39], [4.378, 5.719, 14.365], [5.638, 8.129, 14.43], [3.048, 0.336, 14.474], [6.965, 6.189, 14.5], [1.782, 9.728, 14.519], [4.373, 10.15, 14.464], [7.083, 1.71, 14.493], [1.727, 2.254, 14.536], [0.443, 4.224, 14.566], [4.349, 2.788, 14.57], [5.018, 0.322, 15.75], [7.616, 8.185, 15.735], [2.407, 4.219, 15.798], [1.068, 0.256, 15.745], [3.691, 8.177, 15.708], [6.334, 4.262, 15.819], [0.408, 2.789, 17.015], [3.05, 10.58, 17.007], [5.633, 6.725, 16.953], [3.057, 1.746, 16.986], [5.796, 9.712, 16.871], [0.484, 5.744, 16.992], [5.668, 2.279, 17.021], [0.459, 10.123, 17.04], [3.066, 6.202, 16.97], [6.974, 0.325, 17.002], [1.742, 8.157, 16.984], [4.372, 4.252, 17.031], [1.07, 0.317, 18.236], [3.712, 8.152, 18.213], [6.344, 4.246, 18.284], [4.996, 0.3, 18.232], [7.637, 8.165, 18.272], [2.418, 4.268, 18.275], [4.371, 2.813, 19.442], [6.725, 10.419, 19.862], [1.754, 6.725, 19.514], [6.992, 1.667, 19.444], [1.703, 9.673, 19.505], [4.441, 5.752, 19.541], [1.747, 2.29, 19.489], [4.284, 10.104, 19.413], [7.008, 6.206, 19.508], [3.014, 0.319, 19.467], [5.659, 8.12, 19.465], [0.467, 4.259, 19.512], [4.952, 0.406, 20.691], [7.674, 8.101, 20.818], [2.447, 4.28, 20.769], [1.044, 0.272, 20.73], [3.714, 8.168, 20.726], [6.36, 4.284, 20.775]]}, "structure_relaxed_in_r2scan": {"lattice_angstrom": [[7.841, 0.0, 0.0], [0.0, 11.762, 0.0], [0.307, 0.431, 37.666]], "species": ["Sc", "Sc", "Ni", "Ni", "Sc", "Ni", "Sc", "Ni", "Ni", "Sc", "Ni", "Sc", "Ni", "Ni", "Ni", "Ni", "Ni", "Ni", "Si", "Si", "Si", "Si", "Sc", "Sc", "Sc", "Ni", "Ni", "Ni", "Ni", "Si", "Si", "Sc", "Sc", "Sc", "Sc", "Ge", "Ge", "Ge", "Ge", "Ge", "Ge", "Si", "Si", "Si", "Si", "Si", "Si", "Ge", "Ge", "Ge", "Ge", "Ge", "Ge", "Si", "Si", "Si", "Si", "Si", "Si", "Ge", "Ge", "Ge", "Ge", "Ge", "Ge", "Si", "Si", "Si", "Si", "Si", "Si", "Ge", "Ge", "Ge", "Ge", "Ge", "Ge", "Si", "Si", "Si", "Si", "Si", "Si", "Ge", "Ge", "Ge", "Ge", "Ge", "Ge", "Si", "Si", "Si", "Si", "Si", "Si", "Ge", "Ge", "Ge", "Ge", "Ge", "Ge", "Si", "Si", "Si", "Si", "Si", "Si", "Ge", "Ge", "Ge", "Ge", "Ge", "Ge", "Si", "Si", "Si", "Si", "Si", "Si", "Ge", "Ge", "Ge", "Ge", "Ge", "Ge", "Sc", "Sc", "Sc", "Sc", "Si", "Si", "Si", "Si", "Ni", "Si", "Ni", "Sc", "Ni", "Ni", "Sc", "Sc", "Si", "Ni", "Ni", "Ni", "Ni", "Ni", "Ni", "Ni", "Ni", "Sc", "Sc", "Sc", "Ni", "Ni", "Ni", "Sc", "Ni", "Sc", "Ni", "Ni", "Sc", "Ni", "Ni", "Ni", "Ni", "Ni", "Ni", "Sc", "Sc", "Sc", "Sc", "Sc", "Sc", "Ni", "Ni", "Ni", "Ni", "Ni", "Ni", "Ni", "Ni", "Ni", "Ni", "Ni", "Ni", "Sc", "Sc", "Sc", "Sc", "Sc", "Sc", "Ni", "Ni", "Ni", "Ni", "Ni", "Ni", "Ni", "Ni", "Ni", "Ni", "Ni", "Ni"], "cartesian_positions_angstrom": [[2.707, 1.38, -15.783], [0.07, 2.348, -15.777], [0.117, 9.653, -15.621], [6.524, 11.599, -15.656], [2.945, 10.106, -15.685], [5.329, 1.88, -15.674], [0.164, 5.289, -15.616], [4.091, 3.841, -15.689], [1.472, 7.773, -15.556], [5.304, 6.502, -15.563], [2.791, 5.813, -15.579], [5.756, 9.457, -14.112], [0.598, 11.677, -14.465], [3.516, 7.983, -14.325], [7.397, 7.572, -14.242], [4.591, 0.033, -14.326], [6.022, 3.772, -14.241], [2.137, 3.775, -14.323], [6.597, 1.327, -13.664], [4.096, 4.866, -13.611], [2.502, 11.771, -13.398], [0.197, 3.634, -13.365], [1.177, 9.406, -13.19], [4.0, 2.209, -13.166], [1.814, 6.386, -13.181], [1.114, 1.711, -12.83], [7.27, 5.56, -12.768], [5.184, 6.787, -12.849], [3.809, 10.228, -12.59], [7.121, 7.718, -11.979], [3.568, 8.094, -11.986], [5.771, 11.747, -11.41], [5.888, 3.903, -11.374], [1.951, 3.843, -11.225], [2.015, 0.016, -10.814], [0.028, 1.914, -10.594], [3.929, 5.944, -10.708], [7.782, 9.755, -10.614], [7.774, 5.857, -10.446], [3.988, 1.998, -10.414], [3.947, 9.804, -10.312], [1.994, 5.955, -9.14], [5.798, 5.892, -9.063], [5.933, 1.963, -9.0], [5.95, 9.747, -9.028], [1.897, 9.715, -9.013], [1.964, 2.022, -8.941], [5.884, 3.947, -7.632], [1.964, 4.021, -7.634], [1.944, 7.808, -7.607], [5.917, 11.729, -7.643], [1.956, 11.737, -7.623], [5.881, 7.812, -7.627], [3.942, -0.005, -6.259], [3.928, 3.92, -6.244], [3.923, 7.842, -6.242], [0.004, 0.004, -6.234], [-0.0, 3.935, -6.245], [-0.015, 7.826, -6.232], [3.921, 1.96, -4.852], [3.921, 5.881, -4.852], [3.921, 9.802, -4.852], [0.0, 1.96, -4.852], [0.0, 5.881, -4.852], [0.0, 9.802, -4.852], [5.881, 9.802, -3.465], [5.881, 1.96, -3.465], [5.881, 5.881, -3.465], [1.96, 9.802, -3.465], [1.96, 1.96, -3.465], [1.96, 5.881, -3.465], [5.881, 0.0, -2.079], [5.881, 3.921, -2.079], [5.881, 7.841, -2.079], [1.96, 0.0, -2.079], [1.96, 3.921, -2.079], [1.96, 7.841, -2.079], [0.0, 7.841, -0.693], [0.0, 0.0, -0.693], [0.0, 3.921, -0.693], [3.921, 7.841, -0.693], [3.921, 0.0, -0.693], [3.921, 3.921, -0.693], [0.0, 9.802, 0.693], [0.0, 1.96, 0.693], [0.0, 5.881, 0.693], [3.921, 9.802, 0.693], [3.921, 1.96, 0.693], [3.921, 5.881, 0.693], [1.96, 5.881, 2.079], [1.96, 9.802, 2.079], [1.96, 1.96, 2.079], [5.881, 5.881, 2.079], [5.881, 9.802, 2.079], [5.881, 1.96, 2.079], [1.96, 7.841, 3.465], [1.96, 0.0, 3.465], [1.96, 3.921, 3.465], [5.881, 7.841, 3.465], [5.881, 0.0, 3.465], [5.881, 3.921, 3.465], [3.921, 3.921, 4.852], [3.921, 7.841, 4.852], [3.921, 0.0, 4.852], [7.841, 3.921, 4.852], [7.841, 7.841, 4.852], [7.841, 0.0, 4.852], [3.983, 5.886, 6.184], [3.962, 9.801, 6.288], [3.989, 1.951, 6.214], [7.895, 5.899, 6.148], [7.842, 9.817, 6.3], [7.878, 1.912, 6.273], [1.999, 6.066, 7.513], [2.071, 1.922, 7.618], [5.963, 5.868, 7.524], [2.006, 9.952, 7.669], [5.89, 1.758, 7.681], [5.895, 9.766, 7.783], [1.85, 3.971, 8.765], [1.827, 8.022, 9.08], [5.73, 3.844, 8.842], [2.57, 0.089, 9.16], [5.709, 7.686, 9.134], [5.594, 11.704, 9.38], [7.875, 5.883, 9.547], [3.888, 5.614, 9.64], [-0.008, 2.194, 9.866], [7.272, 9.515, 10.436], [3.38, 8.138, 10.925], [1.986, 4.125, 11.169], [1.087, 11.534, 11.046], [6.31, 4.431, 11.14], [6.728, 0.305, 11.478], [0.971, 7.442, 11.651], [4.22, 4.088, 11.959], [4.069, 10.609, 11.77], [1.635, 9.564, 11.988], [2.827, 6.148, 11.95], [5.762, 7.008, 11.966], [2.809, 1.768, 12.158], [5.69, 2.272, 12.104], [0.273, 2.85, 12.257], [0.304, 5.378, 12.257], [3.492, 8.204, 13.238], [0.985, 0.248, 13.206], [7.653, 8.235, 13.31], [2.345, 4.222, 13.431], [5.016, 0.514, 13.337], [6.221, 4.168, 13.406], [6.764, 10.469, 13.858], [1.589, 6.64, 14.425], [4.33, 5.737, 14.387], [5.562, 8.148, 14.434], [3.008, 0.352, 14.488], [6.9, 6.211, 14.5], [1.726, 9.734, 14.552], [4.308, 10.161, 14.477], [7.048, 1.737, 14.514], [1.685, 2.266, 14.578], [0.372, 4.234, 14.606], [4.298, 2.801, 14.611], [4.98, 0.325, 15.764], [7.546, 8.189, 15.755], [2.332, 4.221, 15.843], [1.029, 0.253, 15.743], [3.643, 8.186, 15.725], [6.284, 4.28, 15.832], [0.358, 2.802, 17.06], [3.024, 10.566, 17.039], [5.58, 6.732, 16.974], [3.0, 1.744, 17.018], [5.772, 9.74, 16.926], [0.435, 5.75, 17.041], [5.618, 2.287, 17.033], [0.424, 10.128, 17.048], [3.019, 6.205, 16.991], [6.947, 0.35, 17.006], [1.684, 8.15, 16.992], [4.324, 4.262, 17.047], [1.037, 0.309, 18.251], [3.66, 8.159, 18.224], [6.297, 4.26, 18.295], [4.965, 0.307, 18.251], [7.599, 8.176, 18.302], [2.392, 4.272, 18.307], [4.334, 2.798, 19.46], [6.649, 10.399, 19.956], [1.727, 6.723, 19.547], [6.956, 1.651, 19.482], [1.636, 9.687, 19.522], [4.408, 5.735, 19.566], [1.706, 2.288, 19.506], [4.238, 10.107, 19.426], [6.976, 6.215, 19.545], [2.983, 0.319, 19.494], [5.611, 8.104, 19.479], [0.43, 4.253, 19.522], [4.92, 0.399, 20.728], [7.618, 8.108, 20.863], [2.421, 4.274, 20.781], [0.999, 0.274, 20.743], [3.664, 8.19, 20.74], [6.332, 4.261, 20.772]]}}, {"contact_face": "(111)", "contact_strains_percent": [-2.8, -6.5], "area_angstrom2": 92.2, "formula": "Ge54Ni65Sc34Si60", "electron_barrier_eV": 0.36, "hole_barrier_eV": 0.67, "interface_energy_J_per_m2": -0.32, "k_mesh": [4, 2, 1], "largest_force_eV_per_angstrom": 0.073, "relaxation_settled": true, "thickest_mixed_layer_angstrom": 3.9, "contact_atoms": 99, "contact_atoms_over_3.6_angstrom_from_the_semiconductors": 44, "structure_from_the_learned_potential": {"lattice_angstrom": [[-7.841, 0.0, 0.0], [-3.921, -11.762, 0.0], [-3.092, 1.2, 39.313]], "species": ["Ni", "Ni", "Ni", "Ni", "Ni", "Ni", "Ni", "Ni", "Ni", "Ni", "Ni", "Ni", "Ni", "Ni", "Ni", "Sc", "Sc", "Sc", "Si", "Si", "Si", "Sc", "Si", "Sc", "Ni", "Ni", "Ni", "Ni", "Ni", "Si", "Ge", "Sc", "Ge", "Si", "Sc", "Ge", "Ge", "Ge", "Ge", "Si", "Si", "Si", "Si", "Si", "Si", "Ge", "Ge", "Ge", "Ge", "Ge", "Ge", "Si", "Si", "Si", "Si", "Si", "Si", "Ge", "Ge", "Ge", "Ge", "Ge", "Ge", "Si", "Si", "Si", "Si", "Si", "Si", "Ge", "Ge", "Ge", "Ge", "Ge", "Ge", "Si", "Si", "Si", "Si", "Si", "Si", "Ge", "Ge", "Ge", "Ge", "Ge", "Ge", "Si", "Si", "Si", "Si", "Si", "Si", "Ge", "Ge", "Ge", "Ge", "Ge", "Ge", "Si", "Si", "Si", "Si", "Si", "Si", "Ge", "Ge", "Ge", "Ge", "Ge", "Ge", "Si", "Si", "Si", "Si", "Si", "Si", "Ge", "Ge", "Ge", "Ge", "Ge", "Ge", "Si", "Si", "Si", "Si", "Si", "Si", "Ge", "Ni", "Ge", "Ge", "Si", "Ge", "Sc", "Sc", "Ge", "Ni", "Ni", "Ge", "Ni", "Ni", "Ni", "Sc", "Si", "Sc", "Si", "Sc", "Sc", "Sc", "Si", "Si", "Si", "Ni", "Ni", "Ni", "Ni", "Ni", "Ni", "Ni", "Ni", "Ni", "Ni", "Ni", "Ni", "Ni", "Ni", "Sc", "Sc", "Sc", "Sc", "Sc", "Ni", "Ni", "Ni", "Ni", "Ni", "Sc", "Sc", "Sc", "Sc", "Sc", "Ni", "Ni", "Ni", "Ni", "Ni", "Ni", "Ni", "Ni", "Ni", "Ni", "Ni", "Ni", "Ni", "Ni", "Ni", "Sc", "Sc", "Sc", "Sc", "Sc", "Ni", "Ni", "Ni", "Ni", "Ni", "Sc", "Sc", "Sc", "Sc", "Sc"], "cartesian_positions_angstrom": [[-4.752, -9.948, -15.015], [-10.674, -8.788, -15.01], [-6.751, -11.18, -15.008], [-6.736, -1.789, -14.92], [-4.778, -5.272, -14.97], [-4.771, -7.631, -14.999], [-8.694, -2.93, -14.902], [-8.673, -7.601, -14.951], [-6.733, -6.443, -14.923], [-4.748, -2.98, -14.864], [-8.68, -10.007, -14.892], [-2.834, -4.124, -14.874], [-0.806, -0.6, -14.864], [-8.69, -5.303, -14.848], [-4.766, -0.588, -14.643], [-2.802, -1.664, -13.256], [-3.202, -6.379, -13.282], [-6.594, -8.512, -13.307], [-5.382, -11.001, -13.166], [-9.402, -8.744, -13.127], [-5.548, -2.098, -12.956], [-6.515, -4.652, -12.982], [-1.512, -4.119, -12.963], [-10.481, -11.35, -12.866], [-7.91, -2.029, -12.753], [-3.911, -9.062, -12.771], [-7.726, -10.827, -12.72], [-8.402, -6.45, -12.626], [-3.951, -3.892, -12.422], [-4.758, -7.649, -11.306], [-7.146, -7.463, -10.848], [-1.889, -0.113, -10.704], [-3.875, -2.205, -10.649], [-4.069, -5.401, -10.664], [-9.887, -7.772, -10.659], [-7.855, -9.95, -10.529], [-7.773, -2.301, -10.496], [-8.102, -5.06, -10.498], [-3.895, -9.936, -10.455], [-5.948, -5.79, -9.209], [-5.791, -2.044, -9.158], [-2.178, -5.644, -9.078], [-1.945, -2.124, -9.011], [-9.772, -9.877, -8.994], [-5.891, -9.791, -8.974], [-9.786, -7.781, -7.672], [-5.854, -0.113, -7.674], [-5.852, -7.739, -7.684], [-5.907, -3.912, -7.656], [-1.934, -0.06, -7.626], [-2.018, -3.913, -7.479], [-7.816, -7.817, -6.279], [-7.825, -3.92, -6.227], [-3.909, -7.831, -6.267], [-4.007, -3.92, -6.202], [-3.91, -0.012, -6.255], [0.031, -0.017, -6.257], [-7.841, -5.881, -4.852], [-7.841, -1.96, -4.852], [-3.921, -5.881, -4.852], [-3.921, -1.96, -4.852], [-7.841, -9.802, -4.852], [-3.921, -9.802, -4.852], [-5.881, -9.802, -3.465], [-5.881, -5.881, -3.465], [-9.802, -9.802, -3.465], [-1.96, -5.881, -3.465], [-1.96, -1.96, -3.465], [-5.881, -1.96, -3.465], [-5.881, -7.841, -2.079], [-5.881, -3.921, -2.079], [-9.802, -7.841, -2.079], [-1.96, -3.921, -2.079], [-5.881, -11.762, -2.079], [-9.802, -11.762, -2.079], [-3.921, -11.762, -0.693], [-3.921, -7.841, -0.693], [-7.841, -11.762, -0.693], [-7.841, -7.841, -0.693], [-7.841, -3.921, -0.693], [-3.921, -3.921, -0.693], [-3.921, -9.802, 0.693], [-3.921, -5.881, 0.693], [-7.841, -9.802, 0.693], [-7.841, -5.881, 0.693], [-7.841, -1.96, 0.693], [-3.921, -1.96, 0.693], [-5.881, -1.96, 2.079], [-9.802, -9.802, 2.079], [-1.96, -1.96, 2.079], [-5.881, -9.802, 2.079], [-5.881, -5.881, 2.079], [-1.96, -5.881, 2.079], [-9.802, -11.762, 3.465], [-9.802, -7.841, 3.465], [-5.881, -11.762, 3.465], [-5.881, -7.841, 3.465], [-5.881, -3.921, 3.465], [-1.96, -3.921, 3.465], [-3.921, -3.921, 4.852], [-7.841, -11.762, 4.852], [-7.841, -3.921, 4.852], [-3.921, -11.762, 4.852], [-3.921, -7.841, 4.852], [-7.841, -7.841, 4.852], [-3.939, -1.96, 6.244], [-7.873, -9.801, 6.265], [-7.832, -1.977, 6.232], [-3.883, -9.799, 6.226], [-3.911, -5.877, 6.238], [-7.846, -5.878, 6.26], [-5.85, -9.82, 7.571], [-1.959, -2.045, 7.602], [-5.862, -5.813, 7.631], [-5.897, -1.953, 7.658], [-1.976, -5.907, 7.665], [-9.829, -9.765, 7.713], [-5.835, -7.833, 8.893], [-1.918, -0.054, 8.902], [-9.9, -11.763, 9.053], [-1.969, -3.966, 9.056], [-5.848, -3.871, 9.085], [-9.886, -7.813, 9.134], [-3.851, -0.065, 10.242], [-7.689, -7.87, 10.356], [-7.84, -3.979, 10.434], [-0.185, -0.092, 10.548], [-3.887, -3.94, 10.558], [-4.202, -7.752, 10.64], [-7.808, -9.934, 11.683], [-5.827, -3.356, 11.811], [-3.741, -1.89, 11.828], [-7.822, -5.922, 11.849], [-7.848, -2.14, 11.896], [-4.206, -9.799, 11.994], [-9.746, -8.01, 12.077], [-5.87, -0.068, 12.093], [-4.204, -5.751, 12.119], [-6.276, -8.403, 12.524], [-6.261, -5.464, 13.599], [-1.744, -2.693, 13.917], [-7.045, -2.7, 13.95], [-3.412, -0.937, 14.018], [-11.021, -9.751, 14.123], [-4.349, -3.507, 14.123], [-5.588, -9.683, 14.282], [-8.984, -5.26, 14.296], [-7.218, -7.509, 14.374], [-8.336, -10.179, 14.454], [-4.403, -7.146, 14.494], [-0.506, -0.361, 14.457], [-5.636, -0.905, 14.545], [-9.706, -7.846, 14.627], [-6.518, -4.161, 15.722], [-6.437, -11.137, 15.945], [-6.505, -6.346, 16.164], [-10.367, -11.23, 16.194], [-2.442, -1.73, 16.155], [-8.377, -3.035, 16.175], [-6.417, -8.751, 16.214], [-2.562, -4.088, 16.214], [-4.551, -5.16, 16.252], [-4.462, -9.988, 16.27], [-2.609, -6.444, 16.323], [-6.424, -1.902, 16.34], [-8.405, -7.628, 16.416], [-4.401, -0.592, 16.387], [-10.374, -8.898, 16.453], [-8.44, -5.258, 17.593], [-4.482, -2.921, 17.556], [-0.586, -0.577, 17.588], [-8.386, -10.012, 17.641], [-4.54, -7.627, 17.656], [-5.828, -10.022, 18.241], [-9.771, -7.608, 18.373], [-5.874, -5.251, 18.282], [-1.88, -2.893, 18.25], [-5.84, -0.598, 18.311], [-7.162, -7.612, 18.834], [-3.235, -5.248, 18.805], [-7.146, -2.914, 18.864], [-3.201, -0.593, 18.845], [-11.066, -10.005, 18.853], [-5.203, -8.804, 20.284], [-9.126, -6.441, 20.351], [-5.2, -4.089, 20.313], [-1.272, -1.741, 20.35], [-9.113, -11.16, 20.317], [-5.198, -11.153, 20.347], [-9.122, -8.806, 20.355], [-5.199, -6.441, 20.293], [-9.122, -4.09, 20.298], [-5.195, -1.742, 20.36], [-7.158, -9.982, 20.284], [-3.246, -7.624, 20.35], [-7.165, -5.266, 20.33], [-3.239, -2.91, 20.311], [-7.159, -0.57, 20.358], [-7.16, -7.645, 21.782], [-3.241, -5.245, 21.784], [-7.19, -2.908, 21.819], [-3.23, -0.558, 21.82], [-11.112, -9.988, 21.815], [-0.622, -0.552, 22.43], [-8.457, -10.009, 22.344], [-4.571, -7.63, 22.342], [-8.505, -5.242, 22.36], [-4.573, -2.931, 22.388], [-5.864, -9.994, 23.109], [-9.83, -7.632, 22.933], [-5.868, -5.264, 22.948], [-2.0, -2.898, 23.069], [-5.878, -0.562, 22.998]]}, "structure_relaxed_in_r2scan": {"lattice_angstrom": [[-7.841, 0.0, 0.0], [-3.921, -11.762, 0.0], [-3.084, 1.193, 39.337]], "species": ["Ni", "Ni", "Ni", "Ni", "Ni", "Ni", "Ni", "Ni", "Ni", "Ni", "Ni", "Ni", "Ni", "Ni", "Ni", "Sc", "Sc", "Sc", "Si", "Si", "Si", "Sc", "Si", "Sc", "Ni", "Ni", "Ni", "Ni", "Ni", "Si", "Ge", "Sc", "Ge", "Si", "Sc", "Ge", "Ge", "Ge", "Ge", "Si", "Si", "Si", "Si", "Si", "Si", "Ge", "Ge", "Ge", "Ge", "Ge", "Ge", "Si", "Si", "Si", "Si", "Si", "Si", "Ge", "Ge", "Ge", "Ge", "Ge", "Ge", "Si", "Si", "Si", "Si", "Si", "Si", "Ge", "Ge", "Ge", "Ge", "Ge", "Ge", "Si", "Si", "Si", "Si", "Si", "Si", "Ge", "Ge", "Ge", "Ge", "Ge", "Ge", "Si", "Si", "Si", "Si", "Si", "Si", "Ge", "Ge", "Ge", "Ge", "Ge", "Ge", "Si", "Si", "Si", "Si", "Si", "Si", "Ge", "Ge", "Ge", "Ge", "Ge", "Ge", "Si", "Si", "Si", "Si", "Si", "Si", "Ge", "Ge", "Ge", "Ge", "Ge", "Ge", "Si", "Si", "Si", "Si", "Si", "Si", "Ge", "Ni", "Ge", "Ge", "Si", "Ge", "Sc", "Sc", "Ge", "Ni", "Ni", "Ge", "Ni", "Ni", "Ni", "Sc", "Si", "Sc", "Si", "Sc", "Sc", "Sc", "Si", "Si", "Si", "Ni", "Ni", "Ni", "Ni", "Ni", "Ni", "Ni", "Ni", "Ni", "Ni", "Ni", "Ni", "Ni", "Ni", "Sc", "Sc", "Sc", "Sc", "Sc", "Ni", "Ni", "Ni", "Ni", "Ni", "Sc", "Sc", "Sc", "Sc", "Sc", "Ni", "Ni", "Ni", "Ni", "Ni", "Ni", "Ni", "Ni", "Ni", "Ni", "Ni", "Ni", "Ni", "Ni", "Ni", "Sc", "Sc", "Sc", "Sc", "Sc", "Ni", "Ni", "Ni", "Ni", "Ni", "Sc", "Sc", "Sc", "Sc", "Sc"], "cartesian_positions_angstrom": [[-4.768, -9.932, -15.011], [-10.695, -8.783, -15.004], [-6.786, -11.16, -15.005], [-6.767, -1.788, -14.953], [-4.786, -5.273, -14.986], [-4.792, -7.63, -15.047], [-8.714, -2.926, -14.906], [-8.695, -7.582, -14.94], [-6.748, -6.444, -14.979], [-4.766, -2.996, -14.901], [-8.691, -9.996, -14.884], [-2.848, -4.123, -14.884], [-0.823, -0.591, -14.84], [-8.699, -5.301, -14.846], [-4.787, -0.597, -14.665], [-2.822, -1.638, -13.247], [-3.217, -6.391, -13.31], [-6.594, -8.457, -13.325], [-5.422, -10.98, -13.184], [-9.417, -8.756, -13.129], [-5.57, -2.13, -13.014], [-6.508, -4.687, -13.006], [-1.518, -4.114, -12.985], [-10.494, -11.394, -12.852], [-7.913, -2.086, -12.758], [-3.906, -9.112, -12.723], [-7.73, -10.747, -12.705], [-8.413, -6.456, -12.597], [-3.947, -3.898, -12.42], [-4.753, -7.652, -11.285], [-7.152, -7.459, -10.772], [-1.918, -0.095, -10.698], [-3.835, -2.192, -10.652], [-4.048, -5.381, -10.665], [-9.873, -7.775, -10.655], [-7.879, -9.995, -10.509], [-7.792, -2.227, -10.491], [-8.069, -5.004, -10.541], [-3.879, -9.96, -10.435], [-5.902, -5.823, -9.195], [-5.777, -2.019, -9.171], [-2.153, -5.597, -9.109], [-1.944, -2.138, -8.983], [-9.77, -9.868, -8.955], [-5.884, -9.766, -8.96], [-9.786, -7.758, -7.681], [-5.854, -0.109, -7.664], [-5.842, -7.737, -7.648], [-5.909, -3.905, -7.68], [-1.938, -0.046, -7.633], [-2.007, -3.918, -7.456], [-7.821, -7.815, -6.269], [-7.811, -3.923, -6.217], [-3.892, -7.835, -6.254], [-4.013, -3.922, -6.204], [-3.907, -0.01, -6.252], [0.027, -0.019, -6.256], [-7.841, -5.881, -4.852], [-7.841, -1.96, -4.852], [-3.921, -5.881, -4.852], [-3.921, -1.96, -4.852], [-7.841, -9.802, -4.852], [-3.921, -9.802, -4.852], [-5.881, -9.802, -3.465], [-5.881, -5.881, -3.465], [-9.802, -9.802, -3.465], [-1.96, -5.881, -3.465], [-1.96, -1.96, -3.465], [-5.881, -1.96, -3.465], [-5.881, -7.841, -2.079], [-5.881, -3.921, -2.079], [-9.802, -7.841, -2.079], [-1.96, -3.921, -2.079], [-5.881, -11.762, -2.079], [-9.802, -11.762, -2.079], [-3.921, -11.762, -0.693], [-3.921, -7.841, -0.693], [-7.841, -11.762, -0.693], [-7.841, -7.841, -0.693], [-7.841, -3.921, -0.693], [-3.921, -3.921, -0.693], [-3.921, -9.802, 0.693], [-3.921, -5.881, 0.693], [-7.841, -9.802, 0.693], [-7.841, -5.881, 0.693], [-7.841, -1.96, 0.693], [-3.921, -1.96, 0.693], [-5.881, -1.96, 2.079], [-9.802, -9.802, 2.079], [-1.96, -1.96, 2.079], [-5.881, -9.802, 2.079], [-5.881, -5.881, 2.079], [-1.96, -5.881, 2.079], [-9.802, -11.762, 3.465], [-9.802, -7.841, 3.465], [-5.881, -11.762, 3.465], [-5.881, -7.841, 3.465], [-5.881, -3.921, 3.465], [-1.96, -3.921, 3.465], [-3.921, -3.921, 4.852], [-7.841, -11.762, 4.852], [-7.841, -3.921, 4.852], [-3.921, -11.762, 4.852], [-3.921, -7.841, 4.852], [-7.841, -7.841, 4.852], [-3.948, -1.954, 6.239], [-7.869, -9.801, 6.264], [-7.835, -1.974, 6.231], [-3.878, -9.798, 6.226], [-3.906, -5.877, 6.234], [-7.835, -5.876, 6.25], [-5.845, -9.808, 7.568], [-1.968, -2.017, 7.586], [-5.856, -5.828, 7.625], [-5.901, -1.966, 7.655], [-1.959, -5.877, 7.641], [-9.823, -9.76, 7.715], [-5.818, -7.836, 8.913], [-1.924, -0.038, 8.901], [-9.907, -11.767, 9.043], [-1.965, -3.934, 9.025], [-5.83, -3.888, 9.083], [-9.839, -7.773, 9.104], [-3.869, -0.075, 10.229], [-7.686, -7.843, 10.357], [-7.844, -3.958, 10.394], [-0.184, -0.08, 10.534], [-3.854, -3.958, 10.55], [-4.108, -7.728, 10.569], [-7.867, -9.938, 11.673], [-5.825, -3.445, 11.798], [-3.788, -1.908, 11.813], [-7.866, -5.861, 11.837], [-7.793, -2.141, 11.891], [-4.221, -9.734, 11.984], [-9.732, -7.957, 12.104], [-5.88, -0.026, 12.108], [-4.166, -5.754, 12.115], [-6.315, -8.514, 12.56], [-6.264, -5.475, 13.577], [-1.735, -2.694, 13.942], [-7.029, -2.703, 13.934], [-3.436, -0.986, 13.967], [-11.034, -9.697, 14.094], [-4.361, -3.514, 14.149], [-5.564, -9.706, 14.312], [-8.937, -5.252, 14.326], [-7.244, -7.524, 14.358], [-8.357, -10.182, 14.466], [-4.438, -7.147, 14.514], [-0.478, -0.375, 14.5], [-5.62, -0.914, 14.556], [-9.72, -7.826, 14.647], [-6.518, -4.177, 15.748], [-6.433, -11.15, 15.936], [-6.517, -6.352, 16.149], [-10.36, -11.233, 16.191], [-2.453, -1.748, 16.152], [-8.375, -3.048, 16.169], [-6.43, -8.754, 16.197], [-2.56, -4.114, 16.239], [-4.548, -5.166, 16.247], [-4.461, -10.002, 16.3], [-2.63, -6.452, 16.334], [-6.422, -1.924, 16.328], [-8.407, -7.634, 16.417], [-4.385, -0.601, 16.377], [-10.382, -8.914, 16.435], [-8.45, -5.269, 17.603], [-4.473, -2.922, 17.558], [-0.572, -0.592, 17.579], [-8.375, -10.015, 17.624], [-4.56, -7.644, 17.645], [-5.831, -10.028, 18.248], [-9.78, -7.629, 18.364], [-5.886, -5.242, 18.26], [-1.876, -2.9, 18.235], [-5.819, -0.602, 18.302], [-7.166, -7.618, 18.839], [-3.252, -5.263, 18.815], [-7.136, -2.922, 18.861], [-3.196, -0.602, 18.854], [-11.055, -10.008, 18.864], [-5.204, -8.807, 20.289], [-9.131, -6.444, 20.343], [-5.205, -4.094, 20.314], [-1.277, -1.746, 20.347], [-9.114, -11.164, 20.331], [-5.203, -11.159, 20.35], [-9.131, -8.813, 20.372], [-5.207, -6.443, 20.297], [-9.127, -4.098, 20.29], [-5.201, -1.747, 20.365], [-7.164, -9.986, 20.295], [-3.252, -7.624, 20.361], [-7.168, -5.266, 20.325], [-3.241, -2.915, 20.318], [-7.16, -0.575, 20.353], [-7.163, -7.663, 21.784], [-3.251, -5.247, 21.792], [-7.201, -2.905, 21.818], [-3.24, -0.553, 21.824], [-11.126, -9.997, 21.822], [-0.632, -0.563, 22.433], [-8.462, -10.014, 22.383], [-4.587, -7.634, 22.373], [-8.51, -5.248, 22.358], [-4.58, -2.936, 22.41], [-5.865, -9.997, 23.149], [-9.844, -7.642, 22.94], [-5.87, -5.266, 22.957], [-2.017, -2.899, 23.076], [-5.878, -0.564, 23.025]]}}], "notes_on_the_results": {"notes": ["in all of its cells the two crystals have mixed, so the interface isn't abrupt: the barrier there is that of the mixed layer found, and not of the contact's own crystal and face, and the interface energy includes the heat of that reaction, as far as this thin cell and short search let it go", "the search could add or remove atoms at the chemical potentials given, as if from a reservoir, and the interface energy includes what that gained; had the two crystals been their only source, with pure elements left over, the same cells would give −0.09 J/m², or less if those elements reacted in turn"]}, "run_times": ["structure search with the learned potential PET-MAD, 2 runs (204 to 213 atoms): 1,348 to 1,594 s each on 16 vCPUs (AMD EPYC).", "r²SCAN relaxation in our DFT code, 2 runs (204 to 213 atoms): 338 to 488 s each on 16 vCPUs (AMD EPYC).", "r²SCAN single point in our DFT code (204 atoms): 454 s on 60 vCPUs (AMD EPYC).", "r²SCAN single point in our DFT code (213 atoms): 299 s on 60 vCPUs (Intel Xeon)."]}